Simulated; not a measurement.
{"formula": "Y4InSnC2", "space_group": "P-6m2", "property": "electric field gradients and quadrupole couplings", "method": {"name": "r²SCAN", "program": "dft", "known_error": "In our tests on 74 crystals, 83 quadrupole couplings of various elements lay typically 10% from the measured ones, and within 25% four times in five, though small ones can be far off."}, "notes": ["The gradients are for atoms at rest. Vzz is the tensor's principal value of largest size. A coupling is the size of eQVzz/h, for the isotope's tabulated quadrupole moment Q (Stone, IAEA, INDC(NDS)-0833, 2021). A site's number counts its element's sites in the structure's order.", "Spin–orbit coupling is left out, which can move the gradients at and beside In and Sn. In our tests it moved some heavy elements' by next to nothing, and Bi's in Bi₂Se₃ by over half."], "caution": "Some of these results are doubtful; see the notes after them.", "values": {"sites": {"Y1": {"Vzz_1e21_V_per_m2": 1.93, "asymmetry": 0.0}, "Y2": {"Vzz_1e21_V_per_m2": 1.32, "asymmetry": 0.0}, "In": {"Vzz_1e21_V_per_m2": -34.8, "asymmetry": 0.0, "Vzz_axis": "along c", "isotope": "115In", "quadrupole_coupling_size_MHz": 650, "highest_NQR_line_MHz": 108}, "Sn": {"Vzz_1e21_V_per_m2": -41.3, "asymmetry": 0.0}, "C": {"Vzz_1e21_V_per_m2": 0.51, "asymmetry": 0.0}}}, "structure": {"cell": {"a": 3.624, "c": 16.004}, "sites": [["Y", "2g", 0, 0, 0.3363], ["Y", "2h", "1/3", "2/3", 0.1679], ["In", "1a", 0, 0, 0], ["Sn", "1d", "1/3", "2/3", 0.5], ["C", "2i", "2/3", "1/3", 0.2536]], "relaxed_in": "r²SCAN", "starting_structure": "a calculated one from the Open Quantum Materials Database"}, "ground_state": {"method": "r²SCAN", "program": "dft", "energy_above_hull_meV_per_atom": 86, "magnetic_order": "none"}, "notes_on_the_results": {"notes": ["By Löwdin's projections, In's p orbital along the axis of Vzz holds 1.14 electrons, and the two across it 0.56 each on average. These counts move charge from anions to cations, so they compare only between sites with like neighbours, and to about 0.03 electron. In our tests such counts followed large changes of a gradient, but not always those of about 10%.", "At Y1, Y2, Sn and C, a coarser mesh of k-points may change the gradient by up to a quarter, or by 0.04 × 10²¹ V/m² where it is small."]}, "run_times": {"this_property": ["r²SCAN single point with electric field gradients (8 atoms, 2,645 k-points): 10 s on 16 vCPUs (AMD EPYC).", "r²SCAN single point with electric field gradients (8 atoms, 1,200 k-points): 19 s on 4 vCPUs (AMD EPYC).", "r²SCAN single point (8 atoms, 588 k-points): 19 s on 4 vCPUs (Intel Xeon).", "Together these used 5.2 vCPU-minutes."]}}